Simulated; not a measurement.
{"formula": "Ba2MgMo4O10(SeO3)4", "space_group": "P1", "property": "Bader charges", "method": {"name": "r²SCAN+U (U = 2.7 eV on Mo), with Bader's analysis of the density", "program": "our DFT code", "known_error": "In our tests on over 100 crystals, our DFT code's and VASP's mean charges of an element differed by 0.01 e in the median, and by about 0.3 e at most, in perchlorates, where our DFT code's match a calculation with all the electrons."}, "notes": ["Sites are numbered by element in the order of the structure's list, and are given only where an element's atoms differ by 0.05 e or more.", "A Bader charge is not an oxidation state: in a salt it's usually smaller, and in an alloy it also counts how the atoms share the space.", "Our own script averages the atoms' charges, and gives any maximum of the density on a bond between two like atoms of a non-metal or metalloid to those atoms.", "The remaining notes are on the crystal's structure and ground state.", "The gap in r²SCAN+U may be too narrow, but a U on Mo or W can also open a gap in a crystal that is really a metal.", "r²SCAN+U can choose the wrong magnetic order, or give one to a crystal that really has none.", "A U can give moments to a compound with one d electron that really has none, as it does the metal SrVO₃, and VO₂, whose ions really pair."], "caution": "The crystal's structure or ground state is in some doubt; see the notes after the results.", "structure": {"cell": {"a": 7.584, "b": 8.06, "c": 9.095, "alpha": 115.76, "beta": 91.69, "gamma": 91.23}, "sites": [["Ba", "1a", 0, 0, 0], ["Ba", "1a", 0.4867, 0.5164, 0.0462], ["Mg", "1a", 0.9116, 0.0634, 0.3701], ["Mo", "1a", 0.4595, 0.1164, 0.2662], ["Mo", "1a", 0.4675, 0.8885, 0.8271], ["Mo", "1a", 0.9633, 0.4264, 0.8384], ["Mo", "1a", 0.9726, 0.6508, 0.2564], ["Se", "1a", 0.1254, 0.4026, 0.4725], ["Se", "1a", 0.1357, 0.0264, 0.6439], ["Se", "1a", 0.6091, 0.1462, 0.6259], ["Se", "1a", 0.6147, 0.5708, 0.4628], ["O", "1a", 0, 0.8939, 0.4749], ["O", "1a", 0.157, 0.1884, 0.3122], ["O", "1a", 0.1862, 0.4091, 0.8707], ["O", "1a", 0.187, 0.5922, 0.2245], ["O", "1a", 0.1917, 0.8844, 0.7296], ["O", "1a", 0.3845, 0.8947, 0.2123], ["O", "1a", 0.405, 0.0758, 0.0247], ["O", "1a", 0.4056, 0.6986, 0.8556], ["O", "1a", 0.4563, 0.2043, 0.5155], ["O", "1a", 0.4809, 0.1268, 0.7666], ["O", "1a", 0.4625, 0.4122, 0.3271], ["O", "1a", 0.4806, 0.7496, 0.5688], ["O", "1a", 0.6983, 0.3601, 0.7485], ["O", "1a", 0.6932, 0.8973, 0.8502], ["O", "1a", 0.6995, 0.6499, 0.3311], ["O", "1a", 0.7005, 0.1255, 0.2718], ["O", "1a", 0.8771, 0.4536, 0.0358], ["O", "1a", 0.9175, 0.822, 0.1805], ["O", "1a", 0.9548, 0.6368, 0.8349], ["O", "1a", 0.9649, 0.4761, 0.3882], ["O", "1a", 0.9619, 0.1289, 0.7637], ["O", "1a", 0.9925, 0.3019, 0.5702]], "relaxed_in": "r²SCAN+U (U = 2.7 eV on Mo)", "starting_structure": "a calculated one from the Materials Project"}, "values": {"mean_charges_e": {"Ba": 1.72, "Mg": 1.76, "Mo": 2.71, "Se": 2.1, "O": -1.11}, "charges_of_unlike_sites_e": {"Mo1": 2.58, "Mo2": 2.84, "Mo3": 2.84, "Mo4": 2.6, "Se1": 2.11, "Se2": 2.13, "Se3": 2.07, "Se4": 2.1, "O1": -1.25, "O2": -1.24, "O3": -0.95, "O4": -0.92, "O5": -1.16, "O6": -0.93, "O7": -1.14, "O8": -0.92, "O9": -1.13, "O10": -1.17, "O11": -1.17, "O12": -1.14, "O13": -1.16, "O14": -0.95, "O15": -1.18, "O16": -1.2, "O17": -1.13, "O18": -1.22, "O19": -0.92, "O20": -1.16, "O21": -1.17, "O22": -1.24}, "mean_basin_volumes_Å3": {"Ba": 25.8, "Mg": 5.1, "Mo": 9.7, "Se": 15.3, "O": 15.5}}, "ground_state": {"method": "r²SCAN+U", "program": "our DFT code", "energy_above_hull_meV_per_atom": 77, "magnetic_order": "ferromagnetic", "kind_of_order_is_decided_in_this_method": false}, "notes_on_the_results": {"notes": ["The remaining notes are on the crystal's structure and ground state.", "Another structure of this formula, one from the Materials Project in space group P1 too but with its atoms arranged differently, lies 8 meV per atom below the crystal.", "The magnetic order is undecided, since the lowest states are too close to rank with confidence."]}, "run_times": {"this_property": ["Our DFT code, r²SCAN+U single point with Bader charges (33 atoms, 96 k-points, spin-polarised): 3.0 min on 16 vCPUs (AMD EPYC)."]}}